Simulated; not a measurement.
{"formula": "CaAg2O4", "space_group": "I4_1/a", "property": "point defect", "of": {"defect": "Nd on Ca's site"}, "method": {"name": "DD-RSH-CAM supercell at one k-point, with the atoms held where r²SCAN left them after a search in PBEsol, and corrected for its size, with the 4f electrons of Nd held in the core, as many as Nd³⁺ has", "program": "VASP 6.6.1, with our DFT code for the band gap and the permittivities, and pydefect 0.10.1 for the correction", "known_error": "This sort of defect wasn't checked systematically, but donors' levels deeper than 0.1 eV were 0.4 eV from measured ones on average, and anion vacancies' 0.2 eV; any level at which the 4f shell of Nd gains or loses an electron is missing, and so is any charge that needs one."}, "notes": ["Charges from +1 to −1 were calculated, in a supercell of 70 atoms whose images lie 10.1 Å apart. There, at one mean-value k-point, away from Γ, VASP relaxed ten defect structures with PBEsol, and then, with r²SCAN, the best at each charge that the defect held. A relaxation stops, often at its first step in the second functional, once it is predicted to gain under 4 meV more in the first or 8 meV in the second, and that gain is counted. One that runs out of steps may have up to 50 meV left. The size correction (after Kumagai and Oba) uses a static permittivity of 10.5 to 13.5 by axis.", "Only the nearest neighbours are listed, so longer bonds may be left out.", "In our tests on nine oxides of Zn, Cd or main-group metals, DD-RSH-CAM's gap was always wider than the measured one, by 0.7 eV on average. So this gap may be too wide, and levels may lie nearer one edge or both than is given.", "The remaining notes are on the crystal's structure and ground state.", "In our tests on oxides and fluorides of Cu or Ag that is beyond divalent, the gap in r²SCAN was typically 45 to 65% narrower than HSE06's, which may itself be too wide."], "caution": "Some of these results are doubtful; see the notes after them.", "values": {"host_band_gap_eV": 2.97, "stable_charges": [1, 0], "further_charges_may_be_stable": true, "transition_levels": [{"charges": "+1/0", "above_valence_band_eV": 2.54, "below_conduction_band_eV": 0.43}]}, "structure": {"origin_choice": 2, "cell": {"a": 5.939, "c": 10.056}, "sites": [["Ag", "8c", 0, 0, 0], ["Ca", "4b", 0, 0.25, 0.625], ["O", "16f", 0.1488, 0.0456, 0.8233]], "relaxed_in": "r²SCAN", "starting_structure": "a calculated one from the Materials Project"}, "ground_state": {"method": "r²SCAN", "program": "our DFT code", "energy_above_hull_meV_per_atom": 0, "magnetic_order": "none"}, "notes_on_the_results": {"notes": ["VASP then ran DD-RSH-CAM on two of the defect's structures and on the perfect cell, with the atoms held. Those are the states that were stable in r²SCAN or might become so, and the hybrid hasn't tested any other charge. The valence-band top is the perfect cell's highest level, moved by r²SCAN's step from its k-point to the true top, and the gap of 3.0 eV is DD-RSH-CAM's by our DFT code. DD-RSH-CAM's share of exact exchange falls from 100% at short range to 14% at long range, which is the inverse of the crystal's electronic permittivity, and is half way between at 0.3 Å.", "As the Fermi level rises through the gap, the defect's charge goes from +1 to 0. (+1/0) lies 2.54 eV above the valence-band top and 0.43 eV below the conduction-band bottom. No negative state was found to be stable in the gap (but no starting structure put a second electron into the first one's distortion).", "Counting from the valence-band top, the study from r²SCAN's energies, in HSE06's gap of 2.5 eV, has (+1/0) at 2.25 eV. That puts (+1/0) 0.23 eV below HSE06's conduction-band bottom. That study's energy at a charge of 0 isn't plain r²SCAN's, whose self-interaction tends to spread a carrier. The trapped electron's energy is taken from its orbital, as calculated in the same structure without that carrier. Not all of that study's levels are settled.", "At a charge of +1, it has 8 O at 2.48 Å, where Ca had 8 O at 2.47 to 2.50 Å. At a charge of 0, with one unpaired electron and 42% of the atoms' spin on one Ag, it has 8 O at 2.42 to 2.49 Å, where Ca had 8 O at 2.47 to 2.50 Å.", "At a charge of 0, DD-RSH-CAM leaves a force of 0.9 eV/Å, net of any in the perfect cell, on an atom, so that state might gain up to some tenths of an eV by relaxing.", "The 4f electrons of Nd are held in the core, so any band edge, level or trapping that they would bring is left out. At a charge of −1 the extra electrons spread widely from each of the search's usual starting structures that settled in PBEsol, whose conduction band lies too low. So four distorted starting structures were relaxed again at a k-point where that band lies 0.23 eV higher. None gave a settled structure with those electrons localised in the gap. A DX centre isn't ruled out.", "The remaining notes are on the crystal's structure and ground state.", "Learned potentials relaxed some other structures of this formula and put them higher, and DFT didn't calculate them, so one may still be lower."]}, "run_times": {"this_property": ["Our DFT code, r²SCAN DFPT permittivity and Born charges with their ground state (14 atoms, 128 k-points, further k-points of its own for the field's response): 43 s on 4 vCPUs (Intel Xeon 6975P-C).", "Our DFT code, RPA@r²SCAN dielectric matrix at one q-point with its ground state (14 atoms, 4 k-points, 740 empty bands, 150 eV screening cutoff): 21 s on 16 vCPUs (Intel Xeon).", "Our DFT code, DD-RSH-CAM single point (14 atoms, 5×5×5 k-mesh): 37 s on 16 vCPUs (AMD EPYC).", "Our DFT code, DD-RSH-CAM's screened stand-in single point with band energies (14 atoms, 5×5×5 k-mesh, bands at 2 k-points): 4.1 min on 16 vCPUs (Intel Xeon).", "Our DFT code, r²SCAN single point (14 atoms, 4×4×4 k-mesh): 6 s on 4 vCPUs (Intel Xeon Platinum 8488C).", "Our DFT code, HSE06 single point with band energies (14 atoms, 5×5×5 k-mesh, bands at 2 k-points): 89 s on 16 vCPUs (Intel Xeon).", "Our DFT code, r²SCAN single point with band energies (14 atoms, 5×5×5 k-mesh, bands at 4 k-points): 15 s on 4 vCPUs (Intel Xeon).", "Our DFT code, r²SCAN DFPT Γ-point phonons, permittivity and Born charges with their ground state (14 atoms, 128 k-points, further k-points of its own for the field's response): 41 s on 16 vCPUs (AMD EPYC).", "pydefect, finite-size charge corrections, 14 runs: 2 to 4 s each on 4 vCPUs (AMD EPYC), summing to 40 s.", "Its runs, timed or not, include those on the perfect crystal, and the semilocal search for the defect's structures."]}}